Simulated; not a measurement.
{"formula": "Mg2Co3O8", "space_group": "P-1", "property": "dielectric response", "method": {"name": "r²SCAN+U (U = 2.3 eV on Co) finite displacements for the vibrations and the Born charges, by forces and Berry phases, and HSE06 perturbation theory for the electronic permittivity, at 0 K, in its magnetic order", "program": "dft", "known_error": "In our tests of this method on magnetic insulators in which HSE06 gave a value, most of them with a U, the electronic permittivity was typically 5% from the measured one (12 crystals, whose mean errors reached 10%), and the static one typically 7% (15, many measured at room temperature, whose mean errors reached 21%)."}, "notes": ["Perturbation theory here doesn't take r²SCAN with spin, so the electronic permittivity is HSE06's, on the same structure.", "The indices and the reflectance, at normal incidence, hold well below the gap and above the vibrations, and the polarisability is by Clausius and Mossotti's relation. A single permittivity is a mean over directions, and the single index and the reflectance follow from the mean electronic permittivity. The principal indices are listed lowest first, and the birefringence is their spread.", "Tensors have x along a and y in the plane of a and b, and a Born tensor is that of the atom at its site's listed position, with a row for each direction of the field. An element's sites are numbered in the structure's order.", "The listed frequencies are harmonic, at Γ and transverse, with each degenerate set given once. Stability away from Γ wasn't calculated.", "The remaining notes are on the crystal's structure and ground state.", "In our tests on oxides, the gap in r²SCAN with a U missed measured ones by 0.5 eV on average, and was about as often too wide as too narrow.", "r²SCAN+U can choose the wrong magnetic order, or give one to a crystal that really has none.", "With a U, an order of the d orbitals can distort a crystal far more than it really does."], "structure": {"cell": {"a": 4.752, "b": 5.6, "c": 5.744, "alpha": 61.2, "beta": 72.34, "gamma": 89.64}, "sites": [["Mg", "2i", 0.1602, 0.7207, 0.5518], ["Co", "1a", 0, 0, 0], ["Co", "2i", 0.4954, 0.2587, 0.9977], ["O", "2i", 0.0975, 0.6644, 0.2201], ["O", "2i", 0.1007, 0.1161, 0.2225], ["O", "2i", 0.4147, 0.1, 0.79], ["O", "2i", 0.4356, 0.5967, 0.7877]], "relaxed_in": "r²SCAN+U (U = 2.3 eV on Co)", "starting_structure": "a calculated one from the Materials Project"}, "values": {"static_permittivity": 12.0, "electronic_permittivity": 6.34, "ionic_permittivity": 5.68, "refractive_index": 2.52, "principal_refractive_indices": [2.028, 2.601, 2.852], "birefringence": 0.824, "reflectance_below_the_gap": 0.186, "electronic_polarisability_Å3_per_formula_unit": 19.2, "static_permittivity_tensor": [[12.4, -0.4, 0.38], [-0.4, 13.7, -1.8], [0.38, -1.8, 9.99]], "electronic_permittivity_tensor": [[6.78, -0.16, 0.14], [-0.16, 8.04, -0.53], [0.14, -0.53, 4.19]], "born_charges_e": [{"site": "Mg", "mean": 2.44, "tensor": [[2.05, 0.02, -0.06], [-0.17, 1.94, -0.34], [0.02, -0.01, 3.32]]}, {"site": "Co1", "mean": 3.36, "tensor": [[4.8, 0.02, 1.93], [0.05, 4.0, 0.14], [0.84, -0.26, 1.3]]}, {"site": "Co2", "mean": 3.18, "tensor": [[3.53, -0.31, -0.81], [0.05, 4.72, -0.55], [-0.44, -0.46, 1.28]]}, {"site": "O1", "mean": -1.86, "tensor": [[-2.33, 0.55, -0.13], [0.59, -1.75, 0.76], [0.1, 0.5, -1.49]]}, {"site": "O2", "mean": -1.9, "tensor": [[-2.36, -0.54, 0.18], [-0.55, -1.8, -0.61], [0.26, -0.28, -1.54]]}, {"site": "O3", "mean": -1.8, "tensor": [[-2.07, 0.08, 0.36], [-0.03, -2.32, -0.02], [0.06, 0.07, -1.02]]}, {"site": "O4", "mean": -1.73, "tensor": [[-1.22, 0.18, -0.51], [0.09, -2.78, 0.69], [-0.42, 0.31, -1.2]]}], "infrared_active_frequencies_cm-1": [241, 251, 272, 303, 318, 351, 365, 396, 463, 509, 530, 560, 581, 597, 613, 623, 648, 703], "permittivity_that_each_adds": [0.13, 0.24, 0.34, 1.31, 0.15, 0.23, 0.09, 0.47, 0.02, 0.02, 0.03, 1.29, 0.46, 0.25, 0.16, 0.15, 0.13, 0.2], "other_optical_frequencies_cm-1": [229, 263, 274, 281, 311, 322, 377, 444, 467, 473, 513, 523, 563, 578, 609, 630, 662, 711], "highest_polar_longitudinal_frequency_cm-1": 768}, "ground_state": {"method": "r²SCAN+U", "program": "dft", "energy_above_hull_meV_per_atom": 90, "magnetic_order": "antiferromagnetic"}, "notes_on_the_results": {"notes": ["Of the 5.68 that the ions add to the mean permittivity, 1.31 comes from the vibration at 303 cm⁻¹ (kinetic energy 52% Mg, 26% O and 22% Co), 1.29 from that at 560 cm⁻¹ (68% O and 30% Co) and 0.47 from that at 396 cm⁻¹ (73% O and 26% Co). The lowest vibration that adds 0.1 or more is at 241 cm⁻¹ (51% Mg, 33% Co and 16% O), and adds 0.13. The polar vibrations' mean frequency, weighted by what each adds and taken over inverse squares, is 377 cm⁻¹.", "The lowest optical vibration's kinetic energy is 51% Co, 28% Mg and 21% O, and the highest one's 94% O.", "The structure's symmetry forbids piezoelectricity.", "For comparison, the crystal was relaxed again and calculated wholly in PBEsol, with a U of 3.32 eV on Co. Its volume there is 0.2% smaller. Its gap on the k-mesh is then 1.01 eV. That gives a mean electronic permittivity of 8.60 and a static one of 14.2, with the lowest vibration at 218 cm⁻¹. That relaxation, and any run in PBEsol with phonons or Berry phases, count in this record's times, but not in its values.", "The remaining notes are on the crystal's structure and ground state.", "The crystal's relaxation began in space group C2/m with 13 atoms in the primitive cell, and didn't keep that symmetry.", "Another structure of this formula, one from the Materials Project in space group P6_3mc, lies 12 meV per atom below the crystal."]}, "run_times": {"this_property": ["r²SCAN+U finite-difference Γ-point phonons with their ground state (26 atoms, 60 k-points, spin-polarised): 24 min on 16 vCPUs (Intel Xeon).", "r²SCAN+U single point with Berry-phase polarisation, 40 runs (26 atoms, 90 k-points, spin-polarised): 20 to 82 s each on 16 vCPUs, summing to 33 min.", "HSE06 single point (26 atoms, 18 k-points, spin-polarised): 9.8 min on 16 vCPUs (Intel Xeon).", "HSE06 DFPT permittivity and Born charges with their ground state (26 atoms, 18 k-points, further k-points of its own for the field's response, spin-polarised): 10 min on 32 vCPUs (Intel Xeon).", "PBEsol+U single point, 2 runs (26 atoms, spin-polarised): 10 s (32 k-points) and 19 s (168 k-points) on 16 vCPUs (AMD EPYC).", "PBEsol+U single point (26 atoms, 32 k-points, spin-polarised): 11 s on 4 vCPUs (Intel Xeon 6975P-C).", "PBEsol+U search for the lowest filling of the orbitals (26 atoms, 12 k-points, spin-polarised, light settings): 52 s on 4 vCPUs (AMD EPYC).", "PBEsol+U relaxation (26 atoms, 32 k-points, spin-polarised, 7 steps): 28 s on 4 vCPUs (Intel Xeon 6975P-C).", "PBEsol+U single point with band energies, 3 runs (26 atoms, 168 k-points, spin-polarised): from 20 s (bands at 59 k-points) to 31 s (bands at 34 k-points) on 16 vCPUs (AMD EPYC), summing to 80 s.", "PBEsol+U DFPT Γ-point phonons, permittivity and Born charges with their ground state (26 atoms, 105 k-points, further k-points of its own for the field's response, spin-polarised): 2.8 min on 16 vCPUs (AMD EPYC).", "Together these used 24 vCPU-hours."]}}